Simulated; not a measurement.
{"formula": "Mg3(PO4)2", "space_group": "P2_1/c", "property": "relaxed structure and ground state", "method": {"name": "vdW-DF2", "program": "VASP 6.6.1", "in_general": "The crystal is relaxed with density functional theory in VASP, a plane-wave PAW code, using vdW-DF2, a nonlocal van der Waals functional, with spin. DFT starts from a learned potential's guess (PET-MAD or PET-OMat) where that lies near the starting structure, and from the starting structure too where the guess goes far. A few collinear magnetic orders are tried wherever a moment survives, and the relaxation keeps the starting symmetry unless such an order lowers it. All this is at 0 K, for perfectly ordered crystals, without zero-point energy, spin–orbit coupling or a Hubbard U. VASP gives the energies, forces and stresses, and our own optimiser moves the atoms and the cell, with the stress corrected for the finite cutoff."}, "structure": {"cell": {"a": 5.152, "b": 8.368, "c": 8.976, "beta": 120.63}, "sites": [["Mg", "2a", 0, 0, 0], ["Mg", "4e", 0.0156, 0.1426, 0.6082], ["P", "4e", 0.3351, 0.6948, 0.3002], ["O", "4e", 0.1797, 0.6365, 0.7393], ["O", "4e", 0.1915, 0.5757, 0.1438], ["O", "4e", 0.2583, 0.6445, 0.4406], ["O", "4e", 0.3189, 0.1988, 0.1253]], "relaxed_in": "vdW-DF2", "starting_structure": "a measured one from the Crystallography Open Database", "before_relaxation": {"space_group": "P2_1/c", "cell": {"a": 5.071, "b": 8.282, "c": 8.832, "beta": 120.93}, "sites": [["Mg", "2a", 0, 0, 0], ["Mg", "4e", 0.0175, 0.1432, 0.6095], ["P", "4e", 0.3359, 0.6946, 0.3004], ["O", "4e", 0.1878, 0.6371, 0.7408], ["O", "4e", 0.1914, 0.5759, 0.1455], ["O", "4e", 0.2599, 0.6446, 0.4411], ["O", "4e", 0.3226, 0.1995, 0.1262]]}}, "values": {"volume_Å3_per_atom": 12.81, "density_g_per_cm3": 2.62, "formation_energy_eV_per_atom": -2.822, "band_gap_eV": 4.83, "least_direct_gap_eV": 4.86, "magnetic_order": "none"}, "measured": ["Measured at 296 K: a = 5.071 Å, b = 8.282 Å, c = 8.832 Å and β = 120.93° (Hong et al., Acta Crystallographica C, 2010; COD 2017953). The relaxed volume is 4.7% larger. In the measured cell, the relaxed fractional coordinates put every atom within 0.04 Å of its measured place."], "notes_on_the_results": {"notes": ["Relaxed Mg₃(PO₄)₂: space group P2_1/c, 26 atoms in the primitive cell, 12.81 Å³ per atom, 2.62 g/cm³", "Neighbours: Mg1 has 6 O (2 at 2.06, 2 at 2.18 and 2 at 2.20 Å) [MgO₆ octahedron, angles 81 to 99°]. Mg2 has 5 O at 1.99 to 2.17 Å. P has 4 O at 1.55 to 1.58 Å. O1, O2, O3 and O4 have 1 P at 1.55 to 1.58 Å and 2 Mg at 1.99 to 2.20 Å. The shortest Mg–Mg distance is 3.03 Å.", "Formation energy: −2.822 eV per atom, from hcp Mg (space group P6_3/mmc), black P (space group Cmce; measured enthalpies usually start from red P or else from white P, which lies higher) and O₂ molecules.", "Magnetism: no moments survive from a start with parallel spins.", "Band gap (vdW-DF2): 4.83 eV, indirect, from a point near k = (0, 0, 0.33) to Γ. At their nearest, the two edges' k-points lie 0.27 Å⁻¹ apart. The least direct gap is 4.86 eV, at Γ. Here k is in the reciprocal axes of the conventional cell."]}, "run_times": {"this_calculation": ["VASP, vdW-DF2 single point, 2 runs (26 atoms): 85 s (16 k-points, spin-polarised, light settings) and 95 s (60 k-points) on 32 vCPUs.", "The learned potential PET-OMat, finite-difference Hessian to precondition DFT's relaxation (26 atoms): 20 s on 4 vCPUs (AMD EPYC).", "VASP, vdW-DF2 relaxation (26 atoms, 16 k-points, 4 steps): 3.3 min on 32 vCPUs (AMD EPYC).", "VASP, vdW-DF2 single point with band energies (26 atoms, 36 k-points, bands at 106 k-points): 3.8 min on 32 vCPUs (Intel Xeon).", "Together these used 5.4 vCPU-hours."]}}